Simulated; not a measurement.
{"property": "XPS core-level shifts at a defect", "host": "β-Ga₂O₃", "formula": "Ga2O3", "space_group": "C2/m", "defect": "In on a site of Ga next to Mg on a site of Ga", "symbol": "In_Ga–Mg_Ga(-1)", "charge": -1, "series": ["Core-level shifts of In in β-Ga₂O₃", "Core-level shifts of Mg in β-Ga₂O₃", "Core-level shifts of the host's atoms around a guest on a site of Ga next to Mg on a site of Ga in β-Ga₂O₃"], "method": "Every value is calculated by DFT, and not measured, in the plane-wave PAW program VASP 6.6.1. The cell has 170 sites, on a lattice from r²SCAN in our DFT code, with one mean-value k-point, a cutoff of 410 eV, a finer grid for the density than usual and the PAW files Ga_d_GW, In_d, Mg_GW and O. The start is the lowest state of this charge in an earlier search of many sites, shapes and spins, in r²SCAN and HSE06. Its relaxation is in the meta-GGA r²SCAN, as a closed shell. That state's bonds, charges and core levels are used to choose at most three atoms, within 5.5 Å of the defect. On that structure, r²SCAN, the screened hybrid HSE06 and the GGA PBEsol give each one's binding energy as the difference of two total energies (ΔSCF), without and with a whole core hole. Its electron leaves the cell, the valence electrons relax, and the atoms and the other core electrons are held. The hole has no spin, and there is no spin–orbit coupling. Such an energy holds a constant of the PAW file, so only its shift is given, from a reference in the same supercell. Our own code aligns each cell with the perfect one by its far atoms' core levels, and takes out the potential of a charged defect's images, as Kumagai and Oba's point charges (Phys. Rev. B 89, 195205) in the crystal's calculated static permittivity. Bader charges are from critic2, with the smooth valence density summed in the whole density's basins, so they can differ from all-electron ones. The warm-ups start from neutral atoms' density, which in a charged cell draws a harmless warning from VASP's mixer (BRMIX).", "definitions": "A positive shift is to a higher binding energy. It's that between two peaks of one sample, with one Fermi level, in the limit of few defects. A defect that moves the Fermi level also moves all the peaks together, which isn't counted. A charged defect's own potential is counted, with no screening by free carriers or by a nearby defect of the other sign. The initial-state part is from the Kohn–Sham core level in the ground state, and the screening part is the rest, which is negative where the electrons screen the hole better than at the reference. The final state is the one that an SCF with a closed shell reached, and there are no satellites, widths or intensities. Few atoms lie beside a dilute defect, so a shift doesn't show that its peak could be seen. A small v is a vacancy.", "lab_check": "This method missed its lab check, whose mark was a mean miss of 25%. On 36 shifts of a host's atom with one or two known bonds changed, r²SCAN's mean miss was 0.63 eV, or 56% of the measured shifts' mean size (59% in HSE06 and 52% in PBEsol). Of the 34 that were measured at 0.3 eV or more, it gave 33 the right sign and 1 almost no shift, but it gave the smaller shift of Si–H in silicon the wrong sign. All are lines of O, C, Si, Ge or As, so no metal's line was checked, and none was measured at a lone defect in a bulk crystal. They are of the same bond at a surface, at an interface or in a film, where its strain, screening and charge differ. Our shift was too large in 13 of the 14 where our defect was charged (mostly O–H), and too small in 15 of the 22 where it was neutral. On 6 shifts between two forms of a guest, mostly in heavily doped or implanted samples, r²SCAN's mean miss was 2.55 eV (89%), with every sign right. Most of that miss is from two shifts in SiO₂ between forms of opposite charge, which it made about 2.5 times too large.", "known_error": "In our tests in r²SCAN, a cell about twice as large moved 35 shifts at 16 charged defects by a mean 0.02 eV (1.5% of their mean size) and at most 0.08, and 12 shifts at 6 neutral ones by a mean 0.04 eV (6%) and at most 0.15, at a deep defect in silicon. A cutoff of 600 eV with harder PAW files for the light elements moved 20 shifts by a mean 0.01 eV (0.7%). Like atoms' core levels in the perfect cells differ by up to 0.04 eV, and mostly by under 0.01, so a shift of under 0.1 eV means little. Searching 61 defects again, with three times the random moves, found a lower state at 7 of their 183 stable charges (4%).", "notes": ["In our test on one pair of gas molecules, the frozen core of this PAW file for Mg made the Mg 2p shift 13% larger than all-electron ΔSCF's in PySCF."], "lines": [{"line": "In 3d", "atom": "In1", "which": "the defect's own In", "neighbours_in_r²SCAN": "6 O at 2.09 to 2.21 Å", "Bader_charge_in_r²SCAN_e": 1.97, "against": "the line of In_Ga(0) in the same crystal", "shift_eV": {"r²SCAN": -0.44, "HSE06": -0.44, "PBEsol": -0.42}, "agreement_between_methods": "The three methods agree on the sign. They span 0.02 eV, or 5% of their mean size.", "parts_in_r²SCAN_eV": {"initial_state": -0.44, "screening": 0.0}, "alignment_and_images_included_in_r²SCAN_eV": -0.32, "reference_sites_in_r²SCAN": [{"neighbours": "6 O at 2.07 to 2.20 Å", "Bader_charge_e": 1.97}]}, {"line": "Mg 2p", "atom": "Mg2", "which": "the defect's own Mg", "neighbours_in_r²SCAN": "6 O at 1.98 to 2.15 Å", "Bader_charge_in_r²SCAN_e": 1.69, "against": "the line of Mg_Ga(-1) in the same crystal", "shift_eV": {"r²SCAN": 0.01, "HSE06": 0.01, "PBEsol": 0.01}, "agreement_between_methods": "The three methods agree that it's within 0.1 eV of zero. They span 0.00 eV.", "parts_in_r²SCAN_eV": {"initial_state": 0.01, "screening": 0.0}, "alignment_and_images_included_in_r²SCAN_eV": 0.08, "reference_sites_in_r²SCAN": [{"neighbours": "6 O at 1.99 to 2.14 Å", "Bader_charge_e": 1.69}]}, {"line": "O 1s", "atom": "O6", "which": "the O whose bonds the defect changes most, or one of several such, which is on or near a site of its own, 2.1 Å from the nearest part of the defect", "neighbours_in_r²SCAN": "2 Ga at 1.84 to 2.01 Å, 1 Mg at 2.07 Å and 1 In at 2.17 Å", "Bader_charge_in_r²SCAN_e": -1.35, "against": "the line of O on the same kind of site in the perfect crystal", "shift_eV": {"r²SCAN": -0.71, "HSE06": -0.72, "PBEsol": -0.7}, "shift_from_the_mean_line_of_all_its_sites_eV": {"r²SCAN": -0.61, "HSE06": -0.62, "PBEsol": -0.59}, "agreement_between_methods": "The three methods agree on the sign. They span 0.02 eV, or 3% of their mean size.", "parts_in_r²SCAN_eV": {"initial_state": -0.87, "screening": 0.16}, "alignment_and_images_included_in_r²SCAN_eV": -0.25, "reference_sites_in_r²SCAN": [{"is_this_atom's": true, "share": 0.33, "neighbours": "4 Ga at 1.87 to 2.08 Å", "Bader_charge_e": -1.31, "shift_from_the_mean_eV": 0.1}, {"share": 0.33, "neighbours": "3 Ga at 1.84 to 1.94 Å", "Bader_charge_e": -1.3, "shift_from_the_mean_eV": 0.12}, {"share": 0.33, "neighbours": "3 Ga at 1.84 to 1.94 Å", "Bader_charge_e": -1.3, "shift_from_the_mean_eV": -0.22}]}], "structure_in_r²SCAN": {"shape": "One In lies on a 6-fold site of Ga, with 6 O at 2.09 to 2.21 Å. One Mg lies on a 6-fold site of Ga, with 6 O at 1.98 to 2.15 Å. Those two atoms are 3.14 Å apart. The site of Ga that holds In is of kind 2 of 2, which has 6 O at 1.94 to 2.07 Å in the perfect crystal. The site of Ga that holds Mg is of kind 2 of 2, which has 6 O at 1.94 to 2.07 Å in the perfect crystal.", "largest_force_eV_per_Å": 0.03, "triplet_above_the_closed_shell_at_this_structure_and_k_point_eV": 3.59, "nearest_and_most_shifted_atoms": {"columns": "atom, x, y and z (Å from the defect's middle), Bader charge (e), and initial-state shift (eV; Ga 2p, In 3d, Mg 2p and O 1s) from its own site in the perfect crystal, or for one of the defect's own atoms from its reference", "rows": ["In1 -0.866 -0.763 -1.065 +1.97 -0.44", "Mg2 0.866 0.763 1.065 +1.69 +0.01", "O3 2.815 0.752 1.412 -1.34 -1.00", "O4 0.462 2.348 2.241 -1.35 -1.06", "O5 0.438 -0.839 2.237 -1.35 -1.00", "O6 -1.073 0.863 0.351 -1.35 -0.87", "O7 -2.919 -0.777 -1.430 -1.30 -0.43", "O8 -0.445 0.901 -2.289 -1.30 -0.46", "O9 -0.473 -2.445 -2.275 -1.30 -0.42", "O10 1.127 -0.843 -0.316 -1.34 -0.85", "O11 1.017 2.354 -0.376 -1.34 -0.80", "O12 -1.031 -2.414 0.397 -1.31 -0.40", "Ga13 0.862 3.770 1.051 +1.99 -0.50", "Ga14 0.882 -2.287 1.080 +1.99 -0.50", "Ga15 -0.864 2.315 -1.029 +2.00 -0.50", "Ga16 -0.871 -3.860 -1.031 +2.00 -0.32"]}, "references": {"In_Ga(0)": "One In lies on a 6-fold site of Ga, with 6 O at 2.07 to 2.20 Å. The site of Ga that holds In is of kind 2 of 2, which has 6 O at 1.94 to 2.07 Å in the perfect crystal.", "Mg_Ga(-1)": "One Mg lies on a 6-fold site of Ga, with 6 O at 1.99 to 2.14 Å. The site of Ga that holds Mg is of kind 2 of 2, which has 6 O at 1.94 to 2.07 Å in the perfect crystal."}, "primitive_cell_Å": ["0.0000 3.0398 0.0000", "-1.3888 0.0000 5.6410", "6.1283 -1.5199 0.0022"], "supercell_matrix": [[-2, -2, -1], [-4, 1, 0], [1, -1, -2]], "nearest_image_Å": 12.6}, "run_times": ["r²SCAN relaxation in VASP, with core levels and a triplet's single point, 3 runs (170 atoms): 1,558 to 2,136 s each on 16 vCPUs (AMD EPYC, Intel Xeon).", "r²SCAN relaxation of the perfect cell in VASP, with core levels (170 atoms): 1,010 s on 16 vCPUs (AMD EPYC).", "r²SCAN single point in VASP, and its Bader charges in critic2, 4 runs (170 atoms): 609 to 828 s each on 16 vCPUs (AMD EPYC).", "r²SCAN single points without a core hole and with each, in VASP, from a semilocal warm-up, 4 runs (170 atoms): 1,236 to 3,275 s each on 16 vCPUs (AMD EPYC).", "HSE06 single point without a core hole, in VASP, from a semilocal warm-up, 4 runs (170 atoms): 2,408 to 3,511 s each on 16 vCPUs (AMD EPYC, Intel Xeon).", "HSE06 single point with a core hole, in VASP, from a semilocal warm-up, 8 runs (170 atoms): 2,607 to 2,972 s each on 16 vCPUs (AMD EPYC, Intel Xeon).", "PBEsol single points without a core hole and with each, in VASP, from a semilocal warm-up, 4 runs (170 atoms): 712 to 932 s each on 16 vCPUs (AMD EPYC).", "PBEsol single point without a core hole, in VASP, from a semilocal warm-up (170 atoms): 371 s on 16 vCPUs (AMD EPYC)."]}